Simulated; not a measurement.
{"formula": "Pr3TaO7", "space_group": "Cmcm", "property": "electronic permittivity and Born charges", "method": {"name": "HSE06 perturbation theory, with the ions held, on the structure from r²SCAN", "program": "our DFT code", "known_error": "In our tests of HSE06 on 19 crystals without moments, the electronic permittivity was typically 2% from the measured one, and at worst 35% too low, but no tested crystal had 4f in the core."}, "notes": ["The indices and the reflectance, at normal incidence, hold well below the gap and above the vibrations, and the polarisability is by Clausius and Mossotti's relation. A single permittivity is a mean over directions, and the single index and the reflectance follow from the mean electronic permittivity. The principal indices are listed lowest first, and the birefringence is their spread.", "Tensors have x along a and y in the plane of a and b, and a Born tensor is that of the atom at its site's listed position, with a row for each direction of the field. An element's sites are numbered in the structure's order.", "The values leave out spin–orbit coupling.", "The remaining notes are on the crystal's structure and ground state.", "A real form can lie above another if it is made at high pressure or temperature. DFT can also misrank two forms, as r²SCAN puts rutile above anatase, and hcp Co above bcc.", "Pr is calculated as trivalent, with its 4f electrons held in the core, so their moment and levels are left out. Its PAW file is pslibrary's, regenerated with an added f projector that was set by agreement with VASP.", "Pr's filled 4f level can really lie above the anions' bands, and narrow the gap greatly.", "The gap in r²SCAN is usually too narrow, unless a real 4f level lies inside it.", "The ground state's values with spin–orbit coupling are our DFT code's without it, plus the changes that VASP finds in r²SCAN, since our DFT code can't add it with our PAW files that hold 4f electrons in the core."], "caution": "Some of these results are doubtful; see the notes after them.", "structure": {"cell": {"a": 11.088, "b": 7.55, "c": 7.718}, "sites": [["Pr", "4a", 0, 0, 0], ["Pr", "8g", 0.2256, 0.2989, 0.25], ["Ta", "4b", 0, 0.5, 0], ["O", "4c", 0, 0.4327, 0.25], ["O", "8g", 0.1308, 0.0241, 0.25], ["O", "16h", 0.1251, 0.3148, 0.535]], "relaxed_in": "r²SCAN", "starting_structure": "a calculated one from the Materials Project"}, "values": {"electronic_permittivity": 4.2, "refractive_index": 2.05, "principal_refractive_indices": [2.042, 2.046, 2.06], "birefringence": 0.018, "reflectance_below_the_gap": 0.118, "electronic_polarisability_Å3_per_formula_unit": 19.9, "electronic_permittivity_tensor": [[4.24, 0, 0], [0, 4.17, 0], [0, 0, 4.19]], "born_charges_e": [{"site": "Pr1", "mean": 4.12, "tensor": [[3.73, 0, 0], [0, 4.02, 0.08], [0, 0.22, 4.62]]}, {"site": "Pr2", "mean": 4.13, "tensor": [[4.54, 0.29, 0], [0.15, 3.96, 0], [0, 0, 3.89]]}, {"site": "Ta", "mean": 6.79, "tensor": [[6.5, 0, 0], [0, 6.9, 0.04], [0, -0.84, 6.96]]}, {"site": "O1", "mean": -2.86, "tensor": [[-1.89, 0, 0], [0, -1.54, 0], [0, 0, -5.15]]}, {"site": "O2", "mean": -2.78, "tensor": [[-2.83, -0.07, 0], [0.11, -2.94, 0], [0, 0, -2.56]]}, {"site": "O3", "mean": -2.69, "tensor": [[-2.94, 1.08, -0.22], [1.07, -2.85, 0.15], [-0.31, 0.18, -2.27]]}]}, "ground_state": {"method": "r²SCAN", "program": "our DFT code", "energy_above_hull_meV_per_atom": 6, "magnetic_order_without_4f_moments": "none"}, "notes_on_the_results": {"notes": ["The field's k-mesh was a little too coarse. So HSE06's response is corrected by two thirds of the change that r²SCAN shows from that mesh to a converged one, since HSE06's electronic permittivity changed by about that share in our tests. Uncorrected, the mean electronic permittivity is 4.13.", "The structure's stability wasn't tested in HSE06. In r²SCAN a vibration at Γ is imaginary, at 66i cm⁻¹.", "The remaining notes are on the crystal's structure and ground state.", "The crystal lies 6 meV per atom above another structure of this formula, one built by analogy with a form of Nd₃TaO₇, in space group Pnma."]}, "run_times": {"this_property": ["Our DFT code, HSE06 single point (22 atoms, 8 k-points): 43 s on 16 vCPUs (AMD EPYC).", "Our DFT code, HSE06 DFPT permittivity and Born charges with their ground state (22 atoms, 8 k-points): 9.1 min on 16 vCPUs (AMD EPYC).", "Our DFT code, r²SCAN DFPT permittivity and Born charges with their ground state (22 atoms, 8 k-points): 2.2 min on 4 vCPUs (AMD EPYC).", "Our DFT code, r²SCAN DFPT permittivity and Born charges with their ground state (22 atoms, 36 k-points, 192-point k-mesh for the field's response in a reduced basis): 3.6 min on 16 vCPUs (AMD EPYC).", "Together these used 3.7 vCPU-hours."]}}